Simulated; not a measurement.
{"formula": "FeWO4", "space_group": "P2/c", "property": "relaxed structure and ground state", "method": {"name": "LDA", "program": "dft", "in_general": "The crystal is relaxed with density functional theory in a plane-wave PAW code, using LDA, the local density approximation, with spin. DFT starts from a learned potential's guess (PET-MAD or PET-OMat) where that lies near the starting structure, and from the starting structure too where the guess goes far. A few collinear magnetic orders are tried wherever a moment survives, and the relaxation keeps the starting symmetry unless such an order lowers it. All this is at 0 K, for perfectly ordered crystals, without zero-point energy, spin–orbit coupling, a Hubbard U or long-range dispersion forces.", "caveats": ["The ground state's runs didn't search the filling of the open d or f shell, so a state of lower energy, perhaps with a gap, may have been missed.", "Its PAW files were made for PBE, and in tests two programs' LDA formation energies typically differed by 0.01 eV per atom, and by 0.02 in oxides."]}, "values": {"volume_Å3_per_atom": 10.32, "density_g_per_cm3": 8.14, "formation_energy_eV_per_atom": -2.024, "band_gap_eV": 0.0, "magnetic_order": "antiferromagnetic", "net_spin_moment_μB_per_formula_unit": 0.0, "largest_atomic_spin_moment_μB": 3.1}, "structure": {"cell": {"a": 4.565, "b": 5.572, "c": 4.869, "beta": 89.33}, "sites": [["Fe", "2e", 0, 0.1462, 0.25], ["W", "2f", 0.5, 0.671, 0.25], ["O", "4g", 0.2403, 0.1252, 0.5954], ["O", "4g", 0.2742, 0.3857, 0.0777]], "relaxed_in": "LDA", "starting_structure": "a measured one from the Crystallography Open Database", "before_relaxation": {"space_group": "P2/c", "cell": {"a": 4.73, "b": 5.703, "c": 4.952, "beta": 90}, "sites": [["Fe", "2e", 0, 0.1744, 0.25], ["W", "2f", 0.5, 0.6799, 0.25], ["O", "4g", 0.2462, 0.1256, 0.6096], ["O", "4g", 0.2841, 0.395, 0.066]]}}, "measured": ["Measured at an unlisted temperature: a = 4.730 Å, b = 5.703 Å, c = 4.952 Å and β = 90.00° (Zeitschrift für Kristallographie 124, 192, 1967; COD 9008124). The relaxed volume is 7.3% smaller. In the measured cell, the relaxed fractional coordinates put every atom within 0.17 Å of its measured place."], "notes_on_the_results": {"notes": ["Relaxed FeWO₄: space group P2/c, 12 atoms in the primitive cell, 10.32 Å³ per atom, 8.14 g/cm³", "Neighbours: Fe has 6 O (4 at 2.01 and 2 at 2.02 Å) [FeO₆ octahedron, angles 82 to 97°]. W has 6 O (2 at 1.81, 2 at 1.92 and 2 at 2.08 Å) [WO₆ octahedron, uneven bonds, angles 79 to 102°]. O1 has 1 W at 1.81 Å and 2 Fe at 2.01 and 2.02 Å. O2 has 2 W at 1.92 and 2.08 Å and 1 Fe at 2.01 Å. The shortest Fe–Fe distance is 2.93 Å, W–W 3.09 Å and Fe–W 3.47 Å.", "Formation energy: −2.024 eV per atom, from hcp Fe (space group P6_3/mmc; LDA puts this form 160 meV per atom lower than bcc Fe), bcc W (space group Im-3m) and O₂ molecules.", "Magnetism: antiferromagnetic, with no net moment. Spins are parallel out to 2.93 Å, and opposed in all of the Fe–Fe pairs at 4.57 Å and in none at 4.63 Å. The spins form alternating (100) layers, 4.6 Å apart. The moments within atomic spheres, whose radii are about 0.4 of each atom's shortest bond and so grow with it, are Fe ±3.10, O1 ±0.06 μB.", "This is the lowest state found from 13 collinear starts. On the structure relaxed from parallel spins, rougher runs with fewer k-points give the states these energies in meV per Fe, by the share of Fe–Fe pairs that are opposed: this order (none at 2.97 Å, all at 4.57 Å and none at 4.59 Å), −23; none at 2.97 Å, all at 4.57 Å and all at 4.59 Å, −10.1; none at 2.97 Å, none at 4.57 Å and all at 4.59 Å, −4.1; parallel, 0; all at 2.97 Å, none at 4.57 Å and all at 4.59 Å, +78. With each relaxed and with the full k-points, this state lies 27 meV per Fe below parallel spins. The list leaves out further states, from +21 up.", "Band gap (LDA): none, so it is a metal. The density of states at the Fermi level, averaged over about 0.1 eV, is 0.51 per eV per atom."]}, "run_times": {"this_calculation": ["LDA single point, 10 runs: from 6 s (12 atoms, 144 k-points, light settings) to 35 s (12 atoms, 144 k-points, spin-polarised, light settings) on 4 vCPUs (Intel Xeon), summing to 3.9 min.", "LDA single point, 10 runs (spin-polarised): from 6 s (24 atoms, 80 k-points, light settings) to 36 s (12 atoms, 700 k-points) on 16 vCPUs, summing to 2.4 min.", "LDA relaxation, 4 runs: from 4 s (12 atoms, 320 k-points, 2 steps) to 77 s (24 atoms, 150 k-points, spin-polarised, 7 steps) on 16 vCPUs (AMD EPYC), summing to 3.0 min.", "LDA single point with band energies (24 atoms, 360 k-points, bands at 261 k-points, spin-polarised): 48 s on 16 vCPUs (AMD EPYC).", "Together these used 1.9 vCPU-hours."]}}